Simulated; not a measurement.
{"title": "A matched pair for the selective deposition of Co: CoCp₂, with no inhibitor, on oxidised TiN and on SiO₂", "precursor": "CoCp₂ [bis(cyclopentadienyl)cobalt]", "co-reactant": "H₂ [hydrogen]", "series": ["Selective deposition: CoCp₂ [bis(cyclopentadienyl)cobalt], with no inhibitor, on two surfaces. The first is each member in turn, and the second is amorphous SiO₂ with 4.1 OH per nm²", "Selective deposition: each precursor, with no inhibitor, on two surfaces. The first is TiN(111), with a full layer of O in the places of the next N, and H on one O in three, and the second is amorphous SiO₂ with 4.1 OH per nm²"], "method": "Plane-wave PAW DFT, on periodic slabs. Learned potentials quenched any glass and proposed the poses and paths, and r²SCAN+rVV10 refined the lowest, so it gives the structures, bond lengths and charges. The other functionals' energies are single points on those structures, with hybrids only where the slab has a gap. A lower pose or path may exist, and only a few sorts of first reaction were searched.", "known_errors": "Such calculations failed our test of whether they predict a measured selectivity. A kinetic rule, which we fixed beforehand, turned their energies into a call of growth on one surface, on the other, or with no selectivity. It was right for 22 of 50 published cases (44%), where always saying “no selectivity” is right for 25. Of the 25 selective cases it got 6 and had 3 backwards, and it called 9 of the other 25 selective. Where all the functionals agreed it was right for 19 of 38. On 24 further cases it got 11, as does that same guess. This tests the slabs, the energies and that rule together, and says nothing of any one energy's accuracy. The simpler comparisons of rates that are given here weren't tested themselves, and neither they nor the methods' agreement should be read as a forecast of whether or where a film grows. Each surface is one small, ideal patch, which is taken to stay as it is. A rate is that of the most reactive site that was found, however scarce, so a face with few such sites can seem as reactive as one with many. Steps, grain boundaries, dirt, later reactions, the precursor's decomposition in the gas and the growth of nuclei are left out, so a ratio of first steps' rates isn't a film's selectivity. This method's transition states missed our check against measurements: r²SCAN+rVV10 put 18 of 19, mostly of small molecules on silicon and metals, lower against the gas than experiments do, and was off by 0.38 eV on average (76% of their mean size, or 3.7 decades in a rate at 250 °C), and rev-vdW-DF2 by 0.30 eV (59%). A second check judged r²SCAN+rVV10's mean errors by pass marks that we fixed beforehand. Its measurements are mostly of small molecules, and its desorptions mostly of weakly bound ones, near 200 K. The 55 free-energy barriers to desorption from metals were 22% off, mostly too high, which passes, but is no better than guessing one value for all (rev-vdW-DF2 was 30% off, mostly too low, and misses). Without Au and Ag r²SCAN+rVV10's error is 32%, which would miss. The 31 on bare oxides and graphite were 18% off, which passes (rev-vdW-DF2 was 29% off, and misses). The 20 prefactors of desorption were 1.5 decades off, mostly too high, which only just passes, but is no better than guessing one value for all. The 16 free-energy barriers to a first reaction on metals were 26% off, mostly too low, which misses (rev-vdW-DF2 was 26% off, mostly too low, and misses). The 14 free-energy barriers to a layer's decomposition on metals were 51% off, mostly too high, which misses, and is no better than guessing one value for all (rev-vdW-DF2 was 50% off, and misses). The worst was four times too high, in a perfect layer that left its fragments no free site, and 3 more layers gave no value. The 10 chances that a precursor reacts at a collision were 4.2 decades off, too high in 8, which misses, and is no better than guessing one value for all (rev-vdW-DF2 was 4.0 decades off, too high in 8, and misses). About half of those references are our estimates from the dose that saturates a face, whereas the calculation is for its best site. The 12 chances that H₂ or CH₄ reacts at a collision with a metal were 1.6 decades off, too high in 12, which passes (rev-vdW-DF2 was 1.0 decades off, too high in 10, and passes). The 43 full layers' densities were 27% off, which misses. On metals the outcome was right for 42 of 43 molecules that react on heating, and 18 of 27 that leave whole, which misses. Another 5 of its slowest cases hadn't ended. No rate was checked for a precursor of Mo, Ru or Hf, on a native oxide, or for any precursor on a layer. Our oxidised TiN ends in a closed, ordered layer, in which each O is bonded to three Ti, with no terminal OH or open Ti. In r²SCAN+rVV10 at 250 °C, eight inhibitors reacted 3 to 26 decades more slowly on it than on our amorphous TiO₂, so a real, disordered oxide on TiN may be far more reactive. The SiO₂ slab isn't in its lowest form. The values here count from the slab as it was prepared, unless they say otherwise.", "definitions": "Energies are electronic ones, in eV, with no zero-point term. A binding energy, a top and a reaction energy count from the surface and the molecule apart, and are negative where they lie lower. A reaction's top is its highest saddle, or what stands in for one, and its products may lie higher still. Its barrier is that top above the whole molecule's bound state, as it's given. No barrier was searched between that state and the gas or a path's start, so the desorption barrier is taken as the binding's size. A reaction's values are those of the site where its path was followed, and its product may lie lower at another. A table of the fastest reaction's rates takes each method's own fastest at each temperature. A star marks what is bound to the surface, and ·H a molecule or ligand that has taken up a hydrogen.", "rates": {"about": "Rates are by transition-state theory, from each named method's energies on r²SCAN+rVV10's structures, with a value for each temperature. The spread is the range of the methods' logarithms. rev-vdW-DF2 and optB88-vdW are close kin, so their agreement shows little. Gases are ideal, with their translation, rigid rotation, symmetry number and spin. Calculated vibrations are r²SCAN+rVV10's harmonic ones, of the whole molecule and of the surface's light atoms that it engages. A small imaginary one counts as real, and any under 50 cm⁻¹ is raised to that. Estimated vibrations come from a rule of ours, which turns a gas's rigid motions into soft vibrations and is fitted to calculated ones, so their prefactors are only typical ones. On 919 calculated states, most of them outside that fit, it misses the free energy's thermal part by 12% on average (about 13-fold in a rate at 280 °C), and by far more with bulky ligands, so it's shifted to match a like calculated state where there is one. Where H₂ meets a precursor's fragment, the estimate for a top or an added product is instead the median of the like calculated ones, which misses those by 7% on average. Every site is taken to cover 0.2 nm², to match the calculated one, to ignore its neighbours and to trap each molecule that strikes it while it's empty. Desorption follows from that by detailed balance. “At once” marks a constant over kT/h, about 10¹³ s⁻¹, where this theory fails and no spread is given. A reaction's rate is how fast an unreacted site is converted for good, if that were its only reaction. A product can fall back until its by-product leaves, or until a further step uses it up, which is assumed to take a second. Only the time that a site spends unreacted is counted, so a rate can exceed that step's. The rate includes the wait for a molecule, so it can't exceed the collisions, and methods that all reach that limit may still differ on the barrier. Tunnelling, other conformers and a weakly bound molecule's free gliding are left out, so the spread isn't the whole error. These are single steps on an ideal face, and not rates of growth.", "celsius": [150, 250, 350], "pressures_Pa": {"precursor": 10, "co-reactant": 100}}, "surfaces": {"oxidised TiN": {"is": "TiN(111), with a full layer of O in the places of the next N, and H on one O in three", "note": "The full, ordered layer is an idealised ending.", "work_function_eV": {"r²SCAN+rVV10": 3.53}}, "SiO₂": {"is": "amorphous SiO₂ with 4.1 OH per nm²", "note": "This is one patch of 1.5 nm² of one glass, whose sites differ from each other and from other patches'. It has strained small rings, and hollows about 5 Å deep.", "slab's_band_edges_from_the_vacuum_eV": {"r²SCAN+rVV10": {"highest_filled": -8.15, "lowest_empty": -1.93}, "HSE06-D3(BJ)": {"highest_filled": -9.09, "lowest_empty": -1.75}}}}, "co_reactant_on_the_clean_surface": {"oxidised TiN": {"cell": "0.93 nm², 112 atoms before the gas, 3×3 k-points and 540 eV", "whole_molecule": {"shortest_distances_Å": {"its H to the face's H": 2.23}, "bader_charge_of_the_bound_molecule_e": 0.0, "binding_energy_eV": {"r²SCAN+rVV10": -0.08, "rev-vdW-DF2": -0.08, "optB88-vdW": -0.1, "spread": "0.02 eV"}, "vibrations": "calculated", "desorption": {"log10_prefactor_per_second_at_250_C": 12.7, "log10_rate_constant_per_second": {"r²SCAN+rVV10": [12.8, 12.8, 12.8], "rev-vdW-DF2": [12.8, 12.8, 12.8], "optB88-vdW": [12.6, 12.6, 12.6], "spread": [0.2, 0.2, 0.2]}}}, "fastest_reaction_by_r²SCAN+rVV10_at_250_C": {"equation": "OH* + H₂ → H* + H₂O", "sort": "condensation of its H–H with the face's O–H group", "lengths_at_its_top_Å": {"H–H, parting": 1.14, "H–O, forming": 1.04, "Ti–H, forming": 1.76}, "barrier_eV": {"r²SCAN+rVV10": 2.64, "rev-vdW-DF2": 2.62, "optB88-vdW": 2.71, "spread": "0.09 eV (3%)"}, "top_eV": {"r²SCAN+rVV10": 2.56, "rev-vdW-DF2": 2.54, "optB88-vdW": 2.6, "spread": "0.06 eV (2%)"}, "reaction_energy_with_the_by_product_in_the_gas_eV": {"r²SCAN+rVV10": 1.66, "rev-vdW-DF2": 1.53, "optB88-vdW": 1.62, "spread": "0.13 eV (8%)"}, "desorption_barrier_of_the_by_product_eV": {"r²SCAN+rVV10": 0.65, "rev-vdW-DF2": 0.59, "optB88-vdW": 0.62, "spread": "0.06 eV (9%)"}, "vibrations": "calculated", "log10_prefactor_per_second_at_250_C": 10.5}, "log10_rate_of_the_fastest_reaction_per_site_per_second": {"r²SCAN+rVV10": [-27.7, -21.6, -17.6], "rev-vdW-DF2": [-27.4, -21.4, -17.4], "optB88-vdW": [-28.1, -22.0, -17.9], "spread": [0.7, 0.6, 0.5]}, "other_reactions": [{"equation": "H₂ → H* + H*", "r²SCAN+rVV10": {"top_eV": 2.7, "reaction_energy_eV": 1.2}}]}}, "co_reactant_on_what_the_precursor_leaves_at_250_C": {"oxidised TiN": {"the_fragment": "It's the product of O–H* + CoCp₂ → O–Co(C₅H₅)* + CpH. The fragment is taken as given, and may form too slowly, or last too briefly, to matter. An atom that is called the face's may be the fragment's.", "cell": "0.93 nm², 122 atoms before the gas, 3×3 k-points and 540 eV", "whole_molecule": {"shortest_distances_Å": {"its H to the face's O": 2.54}, "bader_charge_of_the_bound_molecule_e": 0.0, "binding_energy_eV": {"r²SCAN+rVV10": -0.1, "rev-vdW-DF2": -0.12, "optB88-vdW": -0.14, "spread": "0.04 eV (40%)"}, "vibrations": "calculated", "desorption": {"log10_prefactor_per_second_at_250_C": 12.7, "log10_rate_constant_per_second": {"r²SCAN+rVV10": [12.6, 12.7, 12.7], "rev-vdW-DF2": [12.4], "optB88-vdW": [12.2, 12.3, 12.3]}}}, "fastest_reaction_by_r²SCAN+rVV10_at_250_C": {"equation": "Co(C₅H₅)* + H₂ → CoH* + CpH", "doubts": ["Some of these results are doubtful; see the notes after them."], "sort": "transfer of its hydrogen to the fragment's C₅H₅", "lengths_at_its_top_Å": {"H–H, parting": 2.39, "H–C, forming": 1.27, "Co–H, forming": 1.49}, "barrier_eV": {"r²SCAN+rVV10": 0.69, "rev-vdW-DF2": 0.52, "optB88-vdW": 0.6, "spread": "0.17 eV (25%)"}, "reaction_energy_with_the_by_product_in_the_gas_eV": {"r²SCAN+rVV10": 1.64, "rev-vdW-DF2": 2.04, "optB88-vdW": 2.01, "spread": "0.40 eV (24%)"}, "the_same_with_the_product_settled_to_a_lower_form_which_the_rates_do_not_use_eV": {"r²SCAN+rVV10": 1.39, "rev-vdW-DF2": 1.82, "optB88-vdW": 1.81, "spread": "0.43 eV (31%)"}, "desorption_barrier_of_the_by_product_eV": {"r²SCAN+rVV10": 1.28, "rev-vdW-DF2": 1.92, "optB88-vdW": 1.86, "spread": "0.64 eV (50%)"}, "vibrations": "calculated", "log10_prefactor_per_second_at_250_C": 9.7, "notes_on_the_results": {"doubts": ["Its rate has the by-product leave before the product takes its settled form. If the two go together, the reaction may last more readily than its rate says, by up to 2.4 decades in r²SCAN+rVV10 at 250 °C."]}}, "other_reactions": [{"equation": "Co(C₅H₅)* + H₂ → CoH(C₅H₅)* + H*, with that H on an atom that held the fragment", "notes_on_the_results": {"doubts": ["At 250 °C its product mostly falls back."]}}]}}, "run_times": {"about": "Measured hours of all the calculations that this pair draws on, most of which other records share. A card is a GPU.", "programs": ["dft", "dft", "PET-MAD-S 1.6.0", "simple-dftd3 1.7"], "r²SCAN+rVV10": {"core_hours": 2040.15}, "rev-vdW-DF2": {"core_hours": 67.4}, "optB88-vdW": {"core_hours": 65.82}, "HSE06-D3(BJ)": {"core_hours": 49.64}, "ωB97M-V": {"core_hours": 105.04}, "searches, and other runs": {"core_hours": 310.32, "card_hours": 0.1}}}